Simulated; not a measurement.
{"material": "VSn₂ on 3C-SiC(110)", "family": "contacts to silicon carbide", "design": {"semiconductor": "3C-SiC", "face": "(110)", "contact": "VSn2"}, "name": "VSn₂ on 3C-SiC(110)", "semiconductor": "3C-SiC", "semiconductor_face": "(110)", "contact": "VSn2", "contact_structure": "relaxed from COD 1528218", "contact_space_group": "Fddd", "spin": "none, so any magnetic order is left out", "terminating_element": null, "segregated_element": null, "method": "Periodic cells of alternating semiconductor and contact, each with two interfaces and its own orientation of the contact, which takes the strain. The learned potential PET-MAD chose each cell's endings and arrangement. Our DFT code then relaxed all but the semiconductor's middle in r²SCAN (PAW, 480 eV). A barrier joins r²SCAN's Fermi level to the bulk's HSE06 band edges through the electrostatic potential in that middle, with spin–orbit coupling in the valence edge. It and the interface energy are means of the cell's two interfaces. The interface energy is against the bulk semiconductor and the strained contact, whose strain energy is the learned potential's, at the chemical potentials given, which are in the middle of any range that is left free, and against the pure element for any added atoms. That with no reservoir has each cell at the potentials that favour it least, of those that the two crystals allow. A relaxation has settled once its forces are under 0.12 eV/Å and the next step promises under 0.03 eV, or once they are under 0.35 eV/Å and two steps have gained under 0.03 eV.", "check_against_measurements": {"summary": "This method failed its comparison with measurements on such contacts. Against 8 published barriers of cleanly laid or reacted contacts on bare 6H-SiC, it was 0.39 eV off (root mean square), and 0.18 eV too high on average. Seven more, on oxygen-covered 3C-SiC, were 0.71 eV too low. Over all 15, the difference between two contacts was 0.51 eV off, which is worse than the 0.41 eV of predicting none, and had the right sign in only 12 of 23 pairs that differ by 0.2 eV or more. Most compounds, and interface energies, are unchecked. The calculated gaps are 0.11 to 0.14 eV under the measured ones in Hara's thesis (Kyoto University). So these values are this method's, and aren't known to be a real contact's.", "properties": {}}, "notes": ["with one cell, the barrier is that of the arrangement found, and another search could give a different one", "every interface is clean and at 0 K; the search lets the outer 3 to 4 Å of each crystal mix, which for a reactive metal can take up most or all of the contact, as that may be only 11 Å thick", "the search is short and can miss the lowest arrangement, and the barriers have no image lowering or band bending", "the k-mesh is shifted to leave out the zone's centre, so states at a band's very edge aren't sampled; a negative barrier means that the Fermi level lies in the band, and its size is rough", "VASP supplied the band edges' small steps from the k-mesh to the true extrema, and the spin–orbit shift"], "electron_barrier_eV": 0.51, "hole_barrier_eV": 1.72, "hse06_band_gap_eV": 2.22, "interface_energy_J_per_m2": 2.33, "interface_energy_with_no_reservoir_J_per_m2": 2.37, "values_are": "means over the cells", "cells_without_a_result": 0, "barrier_standard_error_eV": 0.27, "barrier_standard_error_is": "from the 0.27 eV by which such a contact's cells usually scatter", "chemical_potentials_against_the_elements_eV": {"Si": -0.36, "C": -0.36, "V": -0.15, "Sn": -0.08}, "cells": [{"contact_face": "(111)", "contact_strains_percent": [5.2, -2.8], "area_angstrom2": 53.6, "formula": "C52Si52Sn28V16", "electron_barrier_eV": 0.51, "hole_barrier_eV": 1.72, "interface_energy_J_per_m2": 2.33, "rough_electron_barriers_at_the_semiconductors_upper_and_lower_faces_from_the_field_in_its_middle_eV": [0.35, 0.66], "k_mesh": [6, 4, 1], "largest_force_eV_per_angstrom": 0.099, "relaxation_settled": true, "thickest_mixed_layer_angstrom": 0.0, "contact_atoms": 44, "contact_atoms_over_3.6_angstrom_from_the_semiconductors": 29, "structure_from_the_learned_potential": {"lattice_angstrom": [[-3.079, 4.354, 0.0], [-9.236, -4.354, 0.0], [2.185, 2.842, 36.972]], "species": ["Sn", "V", "Sn", "Sn", "V", "Sn", "V", "V", "Sn", "Sn", "Si", "C", "C", "Si", "Si", "C", "C", "Si", "C", "Si", "C", "Si", "C", "Si", "Si", "C", "Si", "C", "Si", "C", "Si", "C", "Si", "C", "Si", "C", "Si", "C", "Si", "C", "Si", "C", "Si", "C", "Si", "C", "Si", "C", "Si", "C", "Si", "C", "Si", "C", "Si", "C", "Si", "C", "Si", "C", "Si", "C", "Si", "C", "Si", "C", "Si", "C", "Si", "C", "Si", "C", "Si", "C", "Si", "C", "Si", "C", "Si", "C", "Si", "C", "Si", "C", "Si", "C", "Si", "C", "Si", "C", "Si", "Si", "Si", "C", "C", "C", "C", "Si", "C", "C", "C", "Si", "Si", "Si", "Si", "C", "Si", "Si", "C", "C", "Si", "C", "C", "Si", "V", "V", "V", "Sn", "Sn", "V", "Sn", "Sn", "Sn", "Sn", "Sn", "Sn", "V", "Sn", "V", "V", "Sn", "V", "Sn", "Sn", "Sn", "Sn", "Sn", "Sn", "V", "Sn", "V", "V", "Sn", "V", "Sn", "Sn", "Sn", "Sn"], "cartesian_positions_angstrom": [[-3.407, 3.841, -12.747], [-2.449, 1.284, -12.582], [-3.78, -1.18, -12.544], [-9.103, -1.751, -11.764], [-7.914, 1.064, -11.237], [-5.113, 1.08, -10.932], [-6.326, -1.541, -10.611], [-2.91, 2.668, -10.289], [-2.024, 0.129, -10.11], [-10.222, 0.229, -10.04], [-4.58, -2.141, -8.68], [-6.154, -1.075, -8.586], [-3.026, -1.088, -8.464], [-7.732, -2.038, -8.414], [-4.617, 2.174, -8.376], [-9.294, -1.065, -8.376], [-3.082, 3.23, -8.367], [-10.756, -2.159, -8.3], [-7.688, 1.118, -7.028], [-6.17, -0.01, -7.024], [-7.707, -3.237, -6.93], [-3.077, -0.04, -6.921], [-4.614, 1.031, -6.922], [-9.226, -4.357, -6.9], [-9.232, 0.05, -6.916], [-1.542, 1.04, -6.861], [-10.77, -2.171, -5.361], [-3.077, -1.108, -5.381], [-7.699, -2.154, -5.381], [-3.076, 3.254, -5.374], [-7.697, 2.173, -5.427], [-9.237, -1.066, -5.381], [-4.619, 2.16, -5.385], [-6.159, -1.079, -5.428], [-9.236, 0.0, -3.848], [-1.539, 1.088, -3.848], [-6.157, 0.0, -3.848], [-7.696, -3.265, -3.848], [-3.079, 0.0, -3.848], [-7.696, 1.088, -3.848], [-3.079, 4.354, -3.848], [-4.618, 1.088, -3.848], [-7.696, 2.177, -2.309], [-9.236, -1.088, -2.309], [-4.618, 2.177, -2.309], [-6.157, -1.088, -2.309], [-10.775, -2.177, -2.309], [-3.079, -1.088, -2.309], [-7.696, -2.177, -2.309], [-3.079, 3.265, -2.309], [-3.079, 0.0, -0.77], [-7.696, 1.088, -0.77], [-12.314, 0.0, -0.77], [-4.618, 1.088, -0.77], [-9.236, 0.0, -0.77], [-1.539, 1.088, -0.77], [-6.157, 0.0, -0.77], [-7.696, -3.265, -0.77], [-10.775, -2.177, 0.77], [-3.079, -1.088, 0.77], [-7.696, -2.177, 0.77], [-3.079, 3.265, 0.77], [-7.696, 2.177, 0.77], [-9.236, -1.088, 0.77], [-4.618, 2.177, 0.77], [-6.157, -1.088, 0.77], [-9.236, 0.0, 2.309], [-1.539, 1.088, 2.309], [-6.157, 0.0, 2.309], [-7.696, -3.265, 2.309], [-3.079, 0.0, 2.309], [-7.696, 1.088, 2.309], [-3.079, 4.354, 2.309], [-4.618, 1.088, 2.309], [-7.696, 2.177, 3.848], [-9.236, -1.088, 3.848], [-4.618, 2.177, 3.848], [-6.157, -1.088, 3.848], [-10.775, -2.177, 3.848], [-3.079, -1.088, 3.848], [-7.696, -2.177, 3.848], [-3.079, 3.265, 3.848], [-3.073, 0.004, 5.385], [-7.695, 1.084, 5.385], [-12.318, 0.0, 5.389], [-4.617, 1.082, 5.382], [-9.237, -0.006, 5.391], [-1.54, 1.098, 5.421], [-6.157, -0.005, 5.389], [-7.698, -3.273, 5.378], [-7.701, -2.182, 6.903], [-4.62, 2.166, 6.912], [-4.609, -2.18, 6.916], [-3.065, -1.092, 6.92], [-6.157, -1.104, 6.93], [-3.094, 3.263, 6.935], [-9.234, -1.087, 6.945], [-10.778, -2.163, 6.983], [-7.708, -3.307, 8.42], [-4.623, 1.037, 8.426], [-7.667, 1.094, 8.445], [-3.077, -0.009, 8.453], [-9.258, -4.341, 8.463], [-9.206, 0.024, 8.496], [-6.162, -0.037, 8.491], [-1.555, 1.114, 8.586], [-7.721, -2.14, 9.845], [-4.598, 2.06, 9.984], [-3.028, -1.106, 9.998], [-3.18, 3.327, 10.006], [-7.622, 2.139, 10.012], [-6.193, -1.133, 10.029], [-9.154, -0.99, 10.038], [-10.797, -1.935, 10.178], [-1.612, 0.092, 10.859], [-7.484, -0.212, 11.7], [-6.055, -2.259, 11.892], [-4.374, 0.277, 11.956], [-8.681, -2.959, 12.168], [-2.007, 1.399, 13.09], [-9.846, -0.442, 13.302], [-4.23, 3.116, 13.302], [-6.928, 1.653, 13.836], [-6.64, -1.321, 14.348], [-9.485, -3.265, 15.275], [-3.667, 0.43, 15.204], [-2.282, 2.917, 15.409], [-9.225, 0.06, 16.277], [-4.699, -1.825, 16.432], [-6.363, 0.375, 16.465], [-4.884, 2.79, 16.726], [-11.826, -0.071, 17.652], [-7.334, -1.912, 17.794], [-1.73, 1.668, 17.905], [-4.366, 0.016, 18.566], [-7.207, 1.323, 18.969], [-9.854, -0.368, 19.722], [-4.224, 3.235, 19.752], [-8.943, -2.978, 19.896], [-6.677, -1.482, 20.873], [-5.216, 0.974, 21.088], [-3.785, -1.177, 21.072], [-2.314, 1.268, 21.263], [-9.288, -1.619, 22.235], [-7.866, 0.909, 22.346], [-11.487, 0.084, 22.369], [-4.824, 2.886, 23.144], [-4.483, -0.149, 23.598]]}, "structure_relaxed_in_r2scan": {"lattice_angstrom": [[-3.079, 4.354, 0.0], [-9.236, -4.354, 0.0], [2.26, 2.89, 36.925]], "species": ["Sn", "V", "Sn", "Sn", "V", "Sn", "V", "V", "Sn", "Sn", "Si", "C", "C", "Si", "Si", "C", "C", "Si", "C", "Si", "C", "Si", "C", "Si", "Si", "C", "Si", "C", "Si", "C", "Si", "C", "Si", "C", "Si", "C", "Si", "C", "Si", "C", "Si", "C", "Si", "C", "Si", "C", "Si", "C", "Si", "C", "Si", "C", "Si", "C", "Si", "C", "Si", "C", "Si", "C", "Si", "C", "Si", "C", "Si", "C", "Si", "C", "Si", "C", "Si", "C", "Si", "C", "Si", "C", "Si", "C", "Si", "C", "Si", "C", "Si", "C", "Si", "C", "Si", "C", "Si", "C", "Si", "Si", "Si", "C", "C", "C", "C", "Si", "C", "C", "C", "Si", "Si", "Si", "Si", "C", "Si", "Si", "C", "C", "Si", "C", "C", "Si", "V", "V", "V", "Sn", "Sn", "V", "Sn", "Sn", "Sn", "Sn", "Sn", "Sn", "V", "Sn", "V", "V", "Sn", "V", "Sn", "Sn", "Sn", "Sn", "Sn", "Sn", "V", "Sn", "V", "V", "Sn", "V", "Sn", "Sn", "Sn", "Sn"], "cartesian_positions_angstrom": [[-3.487, 3.814, -12.738], [-2.494, 1.302, -12.533], [-3.797, -1.204, -12.513], [-9.168, -1.815, -11.702], [-7.927, 1.075, -11.19], [-5.138, 1.086, -10.878], [-6.368, -1.568, -10.6], [-2.923, 2.622, -10.308], [-2.031, 0.101, -10.082], [-10.28, 0.214, -10.036], [-4.611, -2.122, -8.656], [-6.168, -1.06, -8.552], [-3.045, -1.093, -8.446], [-7.728, -2.03, -8.393], [-4.628, 2.173, -8.382], [-9.292, -1.082, -8.38], [-3.08, 3.219, -8.362], [-10.757, -2.175, -8.31], [-7.7, 1.112, -7.023], [-6.174, -0.0, -7.014], [-7.711, -3.251, -6.929], [-3.088, -0.039, -6.913], [-4.616, 1.041, -6.915], [-9.233, -4.365, -6.9], [-9.235, 0.035, -6.918], [-1.549, 1.037, -6.861], [-10.773, -2.175, -5.366], [-3.084, -1.108, -5.375], [-7.704, -2.157, -5.384], [-3.077, 3.253, -5.369], [-7.706, 2.175, -5.43], [-9.242, -1.071, -5.375], [-4.623, 2.165, -5.385], [-6.168, -1.078, -5.421], [-9.236, 0.0, -3.848], [-1.539, 1.088, -3.848], [-6.157, 0.0, -3.848], [-7.696, -3.265, -3.848], [-3.079, 0.0, -3.848], [-7.696, 1.088, -3.848], [-3.079, 4.354, -3.848], [-4.618, 1.088, -3.848], [-7.696, 2.177, -2.309], [-9.236, -1.088, -2.309], [-4.618, 2.177, -2.309], [-6.157, -1.088, -2.309], [-10.775, -2.177, -2.309], [-3.079, -1.088, -2.309], [-7.696, -2.177, -2.309], [-3.079, 3.265, -2.309], [-3.079, 0.0, -0.77], [-7.696, 1.088, -0.77], [-12.314, 0.0, -0.77], [-4.618, 1.088, -0.77], [-9.236, 0.0, -0.77], [-1.539, 1.088, -0.77], [-6.157, 0.0, -0.77], [-7.696, -3.265, -0.77], [-10.775, -2.177, 0.77], [-3.079, -1.088, 0.77], [-7.696, -2.177, 0.77], [-3.079, 3.265, 0.77], [-7.696, 2.177, 0.77], [-9.236, -1.088, 0.77], [-4.618, 2.177, 0.77], [-6.157, -1.088, 0.77], [-9.236, 0.0, 2.309], [-1.539, 1.088, 2.309], [-6.157, 0.0, 2.309], [-7.696, -3.265, 2.309], [-3.079, 0.0, 2.309], [-7.696, 1.088, 2.309], [-3.079, 4.354, 2.309], [-4.618, 1.088, 2.309], [-7.696, 2.177, 3.848], [-9.236, -1.088, 3.848], [-4.618, 2.177, 3.848], [-6.157, -1.088, 3.848], [-10.775, -2.177, 3.848], [-3.079, -1.088, 3.848], [-7.696, -2.177, 3.848], [-3.079, 3.265, 3.848], [-3.074, 0.009, 5.385], [-7.697, 1.087, 5.383], [-12.32, -0.002, 5.387], [-4.621, 1.083, 5.382], [-9.242, 0.0, 5.388], [-1.538, 1.099, 5.419], [-6.16, -0.003, 5.39], [-7.705, -3.27, 5.379], [-7.706, -2.175, 6.904], [-4.622, 2.17, 6.915], [-4.613, -2.176, 6.914], [-3.069, -1.084, 6.922], [-6.159, -1.1, 6.931], [-3.096, 3.265, 6.929], [-9.241, -1.081, 6.939], [-10.78, -2.158, 6.976], [-7.711, -3.293, 8.42], [-4.632, 1.061, 8.437], [-7.673, 1.084, 8.427], [-3.09, 0.01, 8.454], [-9.248, -4.348, 8.46], [-9.221, 0.028, 8.484], [-6.163, -0.036, 8.497], [-1.55, 1.122, 8.576], [-7.733, -2.123, 9.85], [-4.605, 2.05, 10.027], [-3.068, -1.103, 10.002], [-3.163, 3.316, 9.996], [-7.653, 2.121, 9.994], [-6.201, -1.124, 10.035], [-9.17, -0.974, 10.033], [-10.788, -1.929, 10.176], [-1.627, 0.063, 10.796], [-7.576, -0.079, 11.706], [-6.049, -2.29, 11.886], [-4.361, 0.241, 11.933], [-8.645, -2.926, 12.176], [-1.97, 1.401, 13.018], [-9.826, -0.427, 13.281], [-4.222, 3.104, 13.218], [-6.883, 1.685, 13.842], [-6.58, -1.258, 14.303], [-9.538, -3.313, 15.255], [-3.661, 0.454, 15.155], [-2.262, 2.918, 15.343], [-9.218, 0.073, 16.218], [-4.698, -1.786, 16.403], [-6.354, 0.35, 16.459], [-4.881, 2.777, 16.702], [-11.826, -0.068, 17.652], [-7.349, -1.898, 17.778], [-1.738, 1.68, 17.892], [-4.35, 0.023, 18.554], [-7.215, 1.324, 18.944], [-9.836, -0.345, 19.708], [-4.217, 3.237, 19.736], [-8.932, -2.968, 19.882], [-6.675, -1.476, 20.873], [-5.232, 1.011, 21.081], [-3.75, -1.204, 21.072], [-2.315, 1.257, 21.248], [-9.303, -1.642, 22.207], [-7.87, 0.921, 22.336], [-11.496, 0.078, 22.361], [-4.8, 2.888, 23.15], [-4.425, -0.112, 23.608]]}}], "run_times": ["structure search with the learned potential PET-MAD (148 atoms): 578 s on 16 vCPUs (Intel Xeon).", "r²SCAN relaxation in our DFT code (148 atoms): 320 s on 16 vCPUs (Intel Xeon).", "r²SCAN single point in our DFT code (148 atoms): 743 s on 16 vCPUs (AMD EPYC)."]}